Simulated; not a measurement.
{"formula": "HfTiSnO6", "space_group": "P4_2nm", "property": "Bader charges", "method": {"name": "r²SCAN, with Bader's analysis of the density", "program": "our DFT code", "known_error": "In our tests on over 100 crystals, our DFT code's and VASP's mean charges of an element differed by 0.01 e in the median, and by about 0.3 e at most, in perchlorates, where our DFT code's match a calculation with all the electrons."}, "notes": ["A Bader charge is not an oxidation state: in a salt it's usually smaller, and in an alloy it also counts how the atoms share the space.", "Our own script averages the atoms' charges, and gives any maximum of the density on a bond between two like atoms of a non-metal or metalloid to those atoms.", "The values leave out spin–orbit coupling.", "The remaining notes are on the crystal's structure and ground state.", "The gap in r²SCAN is typically 20 to 30% too narrow, by our tests."], "values": {"mean_charges_e": {"Hf": 2.75, "Ti": 2.4, "Sn": 2.61, "O": -1.3}, "mean_basin_volumes_Å3": {"Hf": 9.9, "Ti": 6.9, "Sn": 9.8, "O": 13.1}}, "structure": {"cell": {"a": 4.736, "c": 9.382}, "sites": [["Hf", "2a", 0, 0, 0], ["Ti", "2a", 0, 0, 0.3316], ["Sn", "2a", 0, 0, 0.6667], ["O", "4c", 0.1919, 0.1919, 0.1747], ["O", "4c", 0.1902, 0.1902, 0.4944], ["O", "4c", 0.2044, 0.2044, 0.8323]], "relaxed_in": "r²SCAN", "starting_structure": "a calculated one from the Alexandria database"}, "ground_state": {"method": "r²SCAN", "program": "our DFT code", "energy_above_hull_meV_per_atom": 51, "magnetic_order": "none"}, "run_times": {"this_property": ["Our DFT code, r²SCAN single point with Bader charges (18 atoms, 192 k-points): 31 s on 4 vCPUs (AMD EPYC)."]}}